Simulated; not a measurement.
{"material": "amorphous SiO₂/largely crystalline HfO₂ with an oxide layer of 50% Ge and 50% Tl", "family": "dipole layers between amorphous silica and largely crystalline hafnia", "design": {"dopant": "Tl", "codopant": "Ge", "share": 50}, "added_cations_1e14_per_cm2": {"Ge": 3.63, "Tl": 3.63}, "method": "Learned potentials made this structure. NEP89 quenched the two films, and PET-MAD relaxed them, and then, with every mass set to 25 u, melted the middle of the stack at 5000 K, held it at 3200 K for 4.5 ps, cooled it to 1400 K in 9 ps and then to 100 K, and relaxed it. r²SCAN at 500 eV (PAW, Γ point, dipole correction) then relaxed it for up to 12 steps, towards 0.12 eV/Å. Atoms tagged 0 stayed where the potentials put them, and those tagged 2 moved as one body. The undoped stacks' and crystalline oxides' values were calculated beforehand in the DFT code, with the same PAW files. A threshold shift is the vacuum step of a blank, which is the same stack with a layer of HfO₂, less this stack's.", "check_against_measurements": "This method missed its check: for six elements, differences between mean shifts were 0.32 V off, where 0.25 was allowed and predicting no change gives 0.44. That supports a large change's direction, and not its size. The other quantities are unchecked. No measured shift was compared for Ge. No measured shift was compared for Tl.", "limits": "There is no silicon channel, gate metal or fixed charge, and the layer was put at the interface by hand. The potentials have no explicit long-range electrostatics. PET-MAD's energies favour large dipoles more than r²SCAN's do, so it probably exaggerates differences between layers. The slab's free faces can set its gap. The melt's height is fixed by an assumed volume for each oxide, which the added thickness mostly repeats.", "note": "This is one small glass. Its step scatters from glass to glass by 0.6 to 1.2 V, depending on the layer, so only the mean of many is a prediction. A state's shares are as the DFT code divides it among the atoms, and another division would give other shares.", "zero_of_the_shifts": "The blank only adds HfO₂ to HfO₂, which should shift nothing, yet its vacuum step lies 0.26 ± 0.05 V from that of the stack with no layer, for an unknown cause. So the zero of these shifts is unsure by about that much, and those from the blank were mostly more negative than the measured ones.", "threshold_shift_of_all_cells_V": {"mean": -0.809, "standard_error": 0.084, "cells": 128, "mean_from_the_stack_with_no_layer": -0.544}, "r2SCAN": {"vacuum_step_hafnia_less_silica_eV": -2.282, "slab_gap_eV": 1.25, "highest_filled_state_shares": {"O": 0.93, "Si": 0.07, "Hf": 0.0, "Ge": 0.0, "Tl": 0.0}, "lowest_empty_state_shares": {"O": 0.34, "Si": 0.0, "Hf": 0.03, "Ge": 0.04, "Tl": 0.59}, "threshold_shift_V": 0.587, "largest_force_left_eV_per_angstrom": 0.084, "dopants": {"Ge": {"effective_coordination_number": 4.42, "oxygen_bond_angstrom": 1.798, "share_of_its_oxygens_on_Si": 0.12, "share_of_its_oxygens_on_Hf": 0.75}, "Tl": {"effective_coordination_number": 3.74, "oxygen_bond_angstrom": 2.756, "share_of_its_oxygens_on_Si": 0.44, "share_of_its_oxygens_on_Hf": 0.56}}, "Si_O_Si_bridges": 46, "oxygens_on_one_Si": 4, "O_O_bonds": 0}, "structure_from_the_learned_potentials": {"cell_angstrom": [10.5, 10.5, 29.0], "elements": "O O O O O Si Si O O O O O O O Si O O Si O O O Si Si Si Si O O Si O O O Si O Si O O O O O O O Si O O O Si O Si O O Si Si O O Si O Si O O Si Si O O O Si O Si O O Si O Si O O O O Hf Hf O Hf Hf O O O O O O O O Hf O O Hf Hf O Hf O Hf Hf O O O Hf O Hf Hf O Hf O Hf O O O O Hf O Hf Hf O Hf O Hf O Hf O O O O O O O O O O O O O O O Hf Hf Hf O O O O O Ge Ge Tl Tl Ge O Tl Ge O O O O O O Tl", "tags": "000100001100000111100001011101001111100100100110101111101101001110011110211212212211111222212122211111211222112122121222111211122212112221212112111111111111111111", "positions_angstrom": [[8.595, 2.858, 5.176], [7.49, 2.323, 7.486], [4.572, 2.184, 7.77], [4.489, 6.084, 12.307], [8.938, 7.068, 8.427], [7.246, 3.088, 6.077], [4.482, 1.883, 6.181], [7.182, 4.684, 6.36], [7.939, 2.961, 11.658], [5.06, 10.394, 9.175], [0.291, 10.341, 7.841], [3.583, 8.041, 5.724], [9.866, 8.601, 6.134], [5.073, 6.066, 6.288], [10.054, 2.414, 5.778], [10.023, 4.574, 11.57], [1.976, 5.306, 12.118], [4.962, 1.486, 9.168], [3.852, 1.95, 10.266], [5.875, 2.416, 5.497], [7.478, 7.368, 6.326], [3.532, 6.531, 6.328], [8.811, 2.454, 8.408], [4.536, 7.314, 13.4], [6.568, 6.095, 6.863], [8.856, 3.756, 9.321], [2.861, 9.691, 10.519], [4.077, 1.981, 11.858], [2.935, 6.519, 7.849], [3.417, 4.901, 9.977], [10.207, 0.818, 5.44], [3.209, 9.513, 6.312], [3.792, 3.518, 12.311], [0.111, 8.339, 12.913], [1.265, 9.476, 12.629], [3.186, 0.808, 12.578], [9.04, 1.169, 9.332], [2.65, 5.409, 5.514], [6.499, 6.269, 8.484], [6.393, 2.008, 9.792], [4.184, 0.282, 5.936], [2.167, 3.931, 6.055], [1.015, 5.717, 9.655], [8.343, 9.506, 7.953], [10.048, 2.59, 7.388], [7.665, 6.8, 9.512], [5.653, 1.682, 12.255], [9.527, 10.202, 8.85], [7.834, 5.631, 10.652], [0.786, 3.398, 5.352], [3.49, 4.991, 11.611], [2.808, 9.738, 12.12], [9.732, 9.464, 10.254], [4.569, 7.813, 9.771], [0.673, 5.705, 11.255], [2.064, 4.099, 7.69], [3.941, 9.172, 9.348], [3.806, 8.658, 12.819], [1.741, 9.798, 5.716], [8.619, 4.23, 10.827], [8.673, 8.107, 7.158], [3.147, 9.31, 7.914], [0.201, 7.136, 11.826], [0.183, 9.864, 16.451], [8.419, 9.278, 11.218], [3.262, 2.797, 5.651], [2.335, 5.307, 8.76], [7.528, 8.133, 10.487], [7.647, 0.213, 11.465], [6.958, 1.678, 11.267], [9.115, 8.976, 12.66], [0.245, 10.005, 6.25], [3.814, 2.775, 23.757], [4.105, 0.557, 17.908], [4.952, 6.242, 20.124], [1.372, 2.774, 23.818], [6.123, 10.082, 18.297], [2.522, 4.524, 23.392], [9.022, 8.023, 21.803], [2.206, 0.101, 17.151], [10.433, 6.273, 22.293], [9.062, 9.778, 23.754], [4.358, 7.088, 17.795], [8.299, 10.119, 17.874], [10.201, 6.228, 20.169], [4.647, 9.763, 20.013], [1.677, 0.782, 19.029], [9.062, 2.778, 23.756], [6.62, 2.776, 23.811], [2.52, 1.023, 23.391], [6.301, 1.026, 21.992], [8.493, 8.381, 15.51], [7.768, 4.525, 23.385], [3.694, 7.906, 19.614], [1.372, 9.772, 23.816], [10.435, 2.775, 22.287], [9.024, 1.032, 21.8], [8.854, 0.941, 19.706], [3.485, 1.132, 19.768], [9.757, 1.681, 17.894], [7.648, 2.764, 19.985], [6.053, 7.735, 13.931], [2.521, 8.022, 23.393], [1.751, 2.018, 16.699], [3.526, 4.631, 19.635], [5.183, 6.276, 22.283], [6.297, 4.526, 21.994], [7.768, 8.024, 23.385], [3.755, 6.784, 14.734], [0.987, 2.817, 18.444], [3.774, 1.026, 21.806], [2.367, 6.373, 19.824], [6.621, 6.276, 23.809], [3.814, 9.778, 23.763], [8.539, 8.256, 19.621], [3.772, 8.03, 21.806], [6.234, 6.149, 18.328], [7.771, 1.026, 23.383], [1.05, 1.024, 22.002], [10.436, 9.773, 22.287], [1.152, 6.994, 16.561], [8.832, 4.514, 19.72], [7.735, 6.25, 19.758], [5.184, 2.775, 22.284], [7.345, 10.086, 20.034], [6.683, 8.136, 18.633], [7.422, 4.348, 18.101], [1.048, 4.526, 22.006], [1.374, 6.273, 23.824], [3.817, 6.276, 23.76], [9.952, 9.76, 20.138], [6.622, 9.776, 23.811], [2.469, 2.939, 19.899], [5.97, 9.327, 16.334], [9.019, 4.531, 21.801], [3.77, 4.529, 21.803], [9.062, 6.275, 23.765], [4.979, 2.655, 20.079], [1.049, 8.02, 22.004], [3.057, 7.69, 16.342], [5.183, 9.776, 22.288], [0.794, 6.215, 18.489], [6.525, 1.586, 17.855], [6.299, 8.026, 21.994], [8.637, 1.186, 15.248], [10.204, 2.769, 20.151], [9.702, 7.603, 17.908], [10.156, 8.111, 16.141], [9.251, 0.484, 16.676], [5.99, 1.097, 15.116], [10.171, 1.521, 13.298], [6.289, 3.029, 18.806], [2.415, 8.7, 18.264], [8.521, 4.438, 15.866], [6.788, 7.959, 15.546], [5.001, 4.306, 18.232], [6.737, 6.408, 16.369], [0.268, 7.861, 14.439], [2.975, 9.491, 15.701], [10.159, 4.537, 18.139], [2.153, 4.61, 18.035], [3.39, 3.796, 15.749]]}, "structure_after_r2SCAN": {"cell_angstrom": [10.5, 10.5, 29.0], "elements": "O O O O O Si Si O O O O O O O Si O O Si O O O Si Si Si Si O O Si O O O Si O Si O O O O O O O Si O O O Si O Si O O Si Si O O Si O Si O O Si Si O O O Si O Si O O Si O Si O O O O Hf Hf O Hf Hf O O O O O O O O Hf O O Hf Hf O Hf O Hf Hf O O O Hf O Hf Hf O Hf O Hf O O O O Hf O Hf Hf O Hf O Hf O Hf O O O O O O O O O O O O O O O Hf Hf Hf O O O O O Ge Ge Tl Tl Ge O Tl Ge O O O O O O Tl", "tags": "000100001100000111100001011101001111100100100110101111101101001110011110211212212211111222212122211111211222112122121222111211122212112221212112111111111111111111", "positions_angstrom": [[8.595, 2.858, 5.176], [7.49, 2.323, 7.486], [4.572, 2.184, 7.77], [4.456, 5.94, 12.184], [8.938, 7.068, 8.427], [7.246, 3.088, 6.077], [4.482, 1.883, 6.181], [7.182, 4.684, 6.36], [7.87, 2.975, 11.649], [5.053, 10.364, 9.19], [0.291, 10.341, 7.841], [3.583, 8.041, 5.724], [9.866, 8.601, 6.134], [5.073, 6.066, 6.288], [10.054, 2.414, 5.778], [9.997, 4.534, 11.541], [1.917, 5.303, 12.084], [4.931, 1.45, 9.152], [3.797, 1.898, 10.233], [5.875, 2.416, 5.497], [7.478, 7.368, 6.326], [3.532, 6.531, 6.328], [8.811, 2.454, 8.408], [4.387, 7.195, 13.215], [6.568, 6.095, 6.863], [8.812, 3.761, 9.312], [2.778, 9.705, 10.447], [3.993, 1.909, 11.82], [2.935, 6.519, 7.849], [3.372, 4.802, 9.946], [10.207, 0.818, 5.44], [3.209, 9.513, 6.312], [3.629, 3.419, 12.296], [0.017, 8.294, 12.805], [1.171, 9.429, 12.561], [3.145, 0.719, 12.557], [9.039, 1.171, 9.334], [2.65, 5.409, 5.514], [6.499, 6.269, 8.484], [6.345, 2.015, 9.779], [4.184, 0.282, 5.936], [2.167, 3.931, 6.055], [0.994, 5.704, 9.619], [8.343, 9.506, 7.953], [10.048, 2.59, 7.388], [7.652, 6.807, 9.503], [5.583, 1.678, 12.227], [9.527, 10.202, 8.85], [7.832, 5.651, 10.656], [0.786, 3.398, 5.352], [3.401, 4.886, 11.562], [2.712, 9.68, 12.036], [9.698, 9.472, 10.26], [4.522, 7.795, 9.83], [0.621, 5.677, 11.2], [2.064, 4.099, 7.69], [3.926, 9.128, 9.351], [3.669, 8.554, 12.698], [1.741, 9.798, 5.716], [8.576, 4.229, 10.815], [8.673, 8.107, 7.158], [3.147, 9.31, 7.914], [0.104, 7.111, 11.71], [-0.237, 9.626, 16.276], [8.351, 9.292, 11.178], [3.262, 2.797, 5.651], [2.335, 5.307, 8.76], [7.479, 8.148, 10.452], [7.603, 0.235, 11.46], [6.897, 1.693, 11.248], [9.038, 8.972, 12.619], [0.245, 10.005, 6.25], [3.247, 2.488, 23.476], [3.652, 0.367, 17.646], [4.435, 5.943, 19.844], [0.805, 2.487, 23.536], [5.604, 9.803, 18.043], [1.954, 4.236, 23.111], [8.454, 7.736, 21.522], [1.768, -0.13, 16.843], [9.866, 5.986, 22.012], [8.495, 9.491, 23.472], [3.864, 6.779, 17.5], [7.82, 9.782, 17.643], [9.691, 5.884, 19.907], [4.116, 9.486, 19.744], [1.175, 0.511, 18.72], [8.494, 2.491, 23.474], [6.053, 2.488, 23.529], [1.953, 0.736, 23.11], [5.734, 0.739, 21.711], [8.199, 8.127, 15.263], [7.2, 4.238, 23.103], [3.202, 7.619, 19.309], [0.805, 9.485, 23.535], [9.868, 2.488, 22.006], [8.457, 0.744, 21.518], [8.281, 0.679, 19.426], [2.962, 0.858, 19.493], [9.214, 1.406, 17.629], [7.095, 2.509, 19.775], [5.901, 7.584, 13.709], [1.954, 7.735, 23.112], [1.224, 1.769, 16.399], [3.006, 4.342, 19.349], [4.616, 5.989, 22.002], [5.73, 4.239, 21.712], [7.201, 7.737, 23.104], [3.557, 6.65, 14.519], [0.467, 2.518, 18.166], [3.206, 0.739, 21.524], [1.861, 6.115, 19.525], [6.054, 5.989, 23.528], [3.247, 9.491, 23.482], [8.019, 8.006, 19.333], [3.205, 7.742, 21.525], [5.741, 5.862, 18.037], [7.203, 0.739, 23.102], [0.482, 0.737, 21.72], [9.869, 9.486, 22.005], [0.74, 6.677, 16.359], [8.311, 4.224, 19.435], [7.244, 5.974, 19.446], [4.616, 2.488, 22.003], [6.809, 9.802, 19.776], [6.137, 7.853, 18.404], [6.903, 4.041, 17.836], [0.48, 4.239, 21.725], [0.807, 5.986, 23.542], [3.25, 5.989, 23.478], [9.416, 9.503, 19.876], [6.055, 9.489, 23.53], [1.941, 2.656, 19.631], [5.586, 9.058, 16.101], [8.452, 4.244, 21.519], [3.203, 4.242, 21.522], [8.495, 5.988, 23.483], [4.442, 2.38, 19.806], [0.482, 7.732, 21.723], [2.617, 7.456, 16.036], [4.616, 9.489, 22.006], [0.281, 5.886, 18.232], [6.132, 1.277, 17.669], [5.732, 7.739, 21.713], [8.162, 0.849, 15.002], [9.664, 2.482, 19.872], [9.279, 7.347, 17.686], [9.815, 7.861, 15.946], [8.763, 0.162, 16.439], [5.54, 0.838, 14.891], [9.944, 1.266, 13.23], [5.772, 2.745, 18.548], [2.026, 8.499, 17.942], [8.057, 4.033, 15.597], [6.495, 7.732, 15.352], [4.488, 4.004, 17.948], [6.386, 6.176, 16.149], [0.135, 7.758, 14.313], [2.57, 9.275, 15.419], [9.634, 4.232, 17.843], [1.641, 4.303, 17.776], [2.837, 3.575, 15.468]]}, "run_times": ["melt and quench of 2 cells with the learned potential PET-MAD, 64 runs (162 atoms): 2,270 to 5,699 s each on 4 vCPUs (AMD EPYC, Intel Xeon).", "r²SCAN relaxation, 128 runs (162 atoms): 89 to 699 s each on 16 vCPUs (AMD EPYC, Intel Xeon).", "HSE06 single point, 4 runs (162 atoms): 408 to 1,136 s each on 16 vCPUs (AMD EPYC, Intel Xeon)."]}